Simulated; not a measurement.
{"formula": "K2BaNpO5", "space_group": "Immm", "property": "refractive index and optical absorption", "method": {"name": "r²SCAN by independent particles, moved to HSE06's gap, without excitons, local fields, phonons or spin–orbit coupling", "program": "dft", "known_error": "We have no test on magnets, and in our tests on 54 other crystals with direct gaps over 1.2 eV, it missed the refractive index measured below the gap by 3% on average."}, "notes": ["In a magnet one shift for all transitions is crude, and those within an ion's own shell, which colour many such crystals, are missing. With Np, spin–orbit coupling could lower the edge by anything from almost nothing to about 1.2 eV, and no value from this spectrum is corrected for that. If p, d or f levels of Np form a band edge, spin–orbit coupling mixes them, which can brighten a weak or forbidden transition, though not one that parity forbids, and can shrink the spread between polarisations. r²SCAN misplaces the f levels of Np, so the transitions from or to them are unreliable.", "Spin–orbit coupling, which is left out, splits a partly filled f shell, and may change the gap and this spectrum markedly.", "The onsets share the error of HSE06's gap. We have no test on such magnets, and in our tests on four magnetic dioxides of actinides HSE06 missed the measured gap by 0.3 eV on average.", "The remaining notes are on the crystal's structure and ground state.", "A partly filled 5f shell has several states in r²SCAN, and a calculation can end in one that is up to 0.1 eV per atom above the lowest, with another gap and another ranking of the magnetic orders.", "The ground state's moments on neptunium are the spins alone, without the orbital moments that spin–orbit coupling brings. The real moments on neptunium, and their order, may be quite different, or they may vanish.", "r²SCAN puts the filled 5f levels of neptunium too high and the empty ones too low, so the real gap may be much wider than r²SCAN's, as it was by 1.5 to 2 eV in our tests of three dioxides.", "With spin–orbit coupling a gap in r²SCAN is usually too narrow, so it needn't be nearer the real one than the gap without.", "r²SCAN can choose the wrong magnetic order, or give one to a crystal that really has none."], "structure": {"cell": {"a": 4.262, "b": 6.047, "c": 12.705}, "sites": [["K", "4i", 0, 0, 0.2796], ["Ba", "2b", 0, 0.5, 0.5], ["Np", "2d", 0.5, 0, 0.5], ["O", "2c", 0.5, 0.5, 0], ["O", "8l", 0, 0.2593, 0.1103]], "relaxed_in": "r²SCAN", "starting_structure": "a calculated one from the Alexandria database"}, "values": {"refractive_index_at_long_wavelengths": 1.84, "electronic_permittivity": 3.38, "refractive_index_at_589_nm": 1.87, "refractive_index_at_589_nm_by_polarisation": {"along a": 1.85, "along b": 1.91, "along c": 1.85}, "birefringence_at_long_wavelengths": 0.06, "birefringence_at_589_nm": 0.062, "abbe_number": 35, "onset_of_direct_absorption_at_1_per_μm_eV": 4.96, "onset_above_band_gap_eV": 0.9, "onset_of_direct_absorption_at_10_per_μm_eV": 5.06, "direct_absorption_at_589_nm_per_μm": 0, "efficiency_of_an_ideal_solar_cell_0.5_μm_thick_by_direct_absorption_percent": 0.0}, "ground_state": {"method": "r²SCAN", "program": "dft", "energy_above_hull_meV_per_atom": 11, "magnetic_order": "antiferromagnetic"}, "notes_on_the_results": {"notes": ["Every transition is moved up by 2.01 eV, which makes the least direct gap 4.06 eV, as in HSE06. That is also its band gap.", "The transition across r²SCAN's least direct gap is forbidden or nearly so: its Kane energy 2|p|²/m is under 0.01 eV. No transition at that point up to 3.0 eV higher has a mean Kane energy of 1 eV.", "Direct absorption that is under 1 per μm, but can still matter in a thick piece, begins at the least direct gap of 4.06 eV.", "Some polarisation reaches 1 per μm at 4.90 eV, and at 5.02 eV all of them do, a spread of 0.12 eV. By axis, it is first reached at 4.97 eV along a, 4.90 eV along b and 5.02 eV along c.", "Up to 11 eV, the mean ε₂, smoothed by 0.1 eV, has 5 peaks, of which the lowest in energy and the most prominent are 2.3 at 5.8 eV, 4.2 at 7.8 eV, 4.9 at 8.7 eV and 4.0 at 9.6 eV."]}, "run_times": {"this_property": ["HSE06 single point with band energies, 2 runs (18 atoms, 3×3×3 k-mesh, bands at 5 k-points, spin-polarised): 4.9 to 6.6 min each on 16 vCPUs.", "PBEsol+U single point, 2 runs (18 atoms, 8 k-points, spin-polarised): 16 s each on 4 vCPUs (Intel Xeon).", "PBEsol+U search for the lowest filling of the orbitals (18 atoms, 8 k-points, spin-polarised, light settings): 11 s on 4 vCPUs (Intel Xeon).", "r²SCAN single point with independent-particle optics, 2 runs (18 atoms, 144 k-points, spin-polarised): 43 s (1 k-point for the optics, 63 empty bands) and 22 min (99 empty bands, k·p interpolation between the k-points) on 16 vCPUs (AMD EPYC).", "Together these used 9.2 vCPU-hours."]}}